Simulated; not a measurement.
{"formula": "Ni2Pt3Au", "space_group": "P4/mmm", "property": "electric field gradients and quadrupole couplings", "method": {"name": "r²SCAN", "program": "our DFT code", "known_error": "These runs use our DFT code's usual PAW data, as the ground state did."}, "notes": ["The gradients are for atoms at rest. Vzz is the tensor's principal value of largest size. A coupling is the size of eQVzz/h, for the isotope's tabulated quadrupole moment Q (Stone, IAEA, INDC(NDS)-0833, 2021). A site's number counts its element's sites in the structure's order.", "Spin–orbit coupling is left out, which can move the gradients at and beside Pt and Au. In our tests it moved some heavy elements' by next to nothing, and Bi's in Bi₂Se₃ by over half.", "The gradients are those of the magnetic state, whose order, uneven filling of the orbitals or slight distortion can give a site a gradient or an asymmetry that the structure's symmetry forbids. Where it makes a site's atoms differ, the largest is given. An NQR line leaves out the hyperfine field of that order, which would split it.", "The remaining notes are on the crystal's structure and ground state.", "r²SCAN can give a metal moments that are too large, or that the real one lacks, and can choose the wrong order."], "caution": "Some of these results are doubtful; see the notes after them.", "values": {"sites": {"Ni": {"Vzz_1e21_V_per_m2": 3.05, "asymmetry": 0.0, "isotope": "61Ni", "quadrupole_coupling_size_MHz": 12.0, "highest_NQR_line_MHz": 5.98}, "Pt1": {"Vzz_1e21_V_per_m2": 3.83, "asymmetry": 0.0}, "Pt2": {"Vzz_1e21_V_per_m2": 3.32, "asymmetry": 0.0}, "Au": {"Vzz_1e21_V_per_m2": 0.45, "asymmetry": 0.0, "Vzz_axis": "along c", "isotope": "197Au", "quadrupole_coupling_size_MHz": 5.91, "highest_NQR_line_MHz": 2.96}}}, "structure": {"cell": {"a": 2.758, "c": 11.222}, "sites": [["Ni", "2g", 0, 0, 0.1566], ["Pt", "1c", 0.5, 0.5, 0], ["Pt", "2h", 0.5, 0.5, 0.3076], ["Au", "1b", 0, 0, 0.5]], "relaxed_in": "r²SCAN", "starting_structure": "a calculated one from the Alexandria database"}, "ground_state": {"method": "r²SCAN", "program": "our DFT code", "energy_above_hull_meV_per_atom": 34, "magnetic_order": "ferromagnetic"}, "notes_on_the_results": {"notes": ["By Löwdin's projections in our DFT code, Au's d orbitals hold 9.71 electrons, and dxy + dx²−y² − (dxz + dyz)/2 − dz² is +0.01, with z along the axis of Vzz. These counts move charge from anions to cations, so they compare only between sites with like neighbours, and to about 0.03 electron. A positive imbalance makes Vzz more positive, but uneven p orbitals, which aren't counted, often outweigh it.", "The gradient at Pt1 and Pt2 is what is left of large parts that cancel.", "The gradient at Au is less sure than the known error says. Those of linear gold(I) were 11 to 38% too small, and those of square-planar gold(III) up to 1.9 mm/s off, most of all where the measured one is near zero.", "The gradient at Ni is less sure than the known error says. In our repeats of gradients over 0.3 × 10²¹ V/m² that passed our other checks, our DFT code's and VASP's sizes differed by over a quarter at 17 of 48 sites of Ni, against 4% of the sites of most other elements.", "At Ni, Pt1 and Pt2, a coarser mesh of k-points may change the gradient by up to a quarter, or by 0.04 × 10²¹ V/m² where it is small.", "We haven't compared a gradient at Pt1 and Pt2 with measurement, so the known error doesn't cover it."]}, "run_times": {"this_property": ["Our DFT code, r²SCAN single point with electric field gradients, 3 runs (6 atoms, 4,410 k-points, spin-polarised): 30 to 80 s each on 16 vCPUs (Intel Xeon), summing to 3.1 min.", "Our DFT code, r²SCAN search for the lowest filling of the orbitals with electric field gradients (6 atoms, 4,410 k-points, spin-polarised): 2.2 min on 16 vCPUs (Intel Xeon).", "Our DFT code, r²SCAN single point with electric field gradients on a coarser k-mesh as a check (6 atoms, 2,048 k-points, spin-polarised): 4.4 min on 4 vCPUs (Intel Xeon).", "Our DFT code, r²SCAN single point (6 atoms, 1,296 k-points, spin-polarised): 79 s on 4 vCPUs (AMD EPYC).", "Together these used 1.8 vCPU-hours."]}}